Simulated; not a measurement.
{"formula": "Ni7InAs2", "space_group": "I4/mmm", "property": "optical response and colour of a metal", "method": {"name": "r²SCAN", "program": "dft", "known_error": "In our tests on 21 metals, its reflectance near 633 nm missed the measured one by 4 percentage points in the median, but by 19 to 28 in copper, TiN and AuAl₂, and in an earlier test by 38 in VN."}, "notes": ["The spectrum is that of independent particles, without local fields or spin–orbit coupling. The free electrons' damping isn't calculated, but taken as 0.1 eV. The transitions between bands are smeared by 0.1 eV, and their lifetimes, which would smooth peaks and dips, are left out.", "A reflectance is a flat surface's at normal incidence, and the colour is that of its mirror reflection in daylight. They and ε are means over polarisations. The film is free-standing and has that mean ε, and the sunlight is AM1.5G. The sphere is far smaller than the wavelength, and a value for a range is a mean over photon energy.", "The lowest plasmon is taken as the first energy at which ε₁ rises through zero with an ε₂ under 2, or under 5 if that zero is sharp. The strongest peak of energy loss can lie far higher. Over 8 eV ε₁ often grazes zero, so the plasmon can be many eV wide, and another zero could have counted. Its energy hasn't been tested against measurement."], "values": {"unscreened_plasma_energy_of_free_electrons_eV": 3.83, "least_unscreened_plasma_energy_over_polarisations_eV": 3.73, "polarisation_of_plasmon_and_onset": "none, as they are those of the mean ε", "lowest_plasmon_eV": 16.6, "interband_onset_eV": null, "reflectance_percent": {"450 nm": 47, "550 nm": 59, "633 nm": 62, "650 nm": 63}, "permittivity_at_633_nm": {"ε1": -8.1, "ε2": 18}, "interband_ε2": {"0.5 eV": 54, "0.75 eV": 61, "1 eV": 58, "1.25 eV": 36, "1.5 eV": 25, "2 eV": 17, "3 eV": 9.6, "5 eV": 5.7}, "plasmonic_quality_−ε1/ε2_at_633_nm": 0.46, "colour_CIELAB": {"L*": 81, "a*": -1, "b*": 11, "C*": 11}, "sunlight_absorbed_by_an_opaque_piece_percent": 37, "daylight_through_a_10_nm_film_percent": 29, "width_of_hyperbolic_range_eV": 0.0, "absorption_of_a_small_sphere_in_water_um2_per_um3": {"400 to 700 nm": 22, "700 to 1350 nm": 4.4}, "mean_interband_ε2_from_800_to_2500_nm": 47}, "structure": {"cell": {"a": 3.738, "c": 18.533}, "sites": [["Ni", "2a", 0, 0, 0], ["Ni", "4d", 0, 0.5, 0.25], ["Ni", "8g", 0, 0.5, 0.0999], ["In", "2b", 0, 0, 0.5], ["As", "4e", 0, 0, 0.1726]], "relaxed_in": "r²SCAN", "starting_structure": "a calculated one from the Alexandria database"}, "ground_state": {"method": "r²SCAN", "program": "dft", "energy_above_hull_meV_per_atom": 23, "magnetic_order": "none"}, "notes_on_the_results": {"notes": ["The free electrons' plasma energy is 3.83 eV (3.9 across c and 3.7 along c). The mean ε₁ first rises through zero at 0.60 eV, but with an ε₂ of 58 that is too damped to count as a plasmon. The lowest zero that is sharp, or has little loss, is the plasmon at 16.60 eV.", "The mean ε₂ of the transitions between bands is already over 1 at 0.3 eV, the lowest energy that is looked at, so no onset is given. A clear window, in which it stays under 1 just above the plasmon, is looked for only where the plasmon lies under 5 eV.", "At 633 nm, depending on the polarisation, it reflects 61% across c and 64% along c, a contrast of 3 points.", "The absorption of a small sphere of it in water has no strong, clear peak between 0.5 and 5 eV, but rises to 60 μm² per μm³ by 5 eV. The sphere's plasmon needs ε₁ near −3.5 and a small ε₂.", "From 6.86 eV to 7.90 eV, ε₁ is negative for one polarisation and positive for another, and that is the widest of several such stretches. But to count as hyperbolic it has to be larger in size than ε₂ in both, and no such range is 0.05 eV wide. Within that stretch it comes nearest at 7.24 eV, where ε is −0.52 + 4.9i across c and 0.56 + 4.8i along c."]}, "run_times": {"this_property": ["r²SCAN single point with independent-particle optics (10 atoms, 512 k-points, 165 bands, k·p interpolation between the k-points): 2.4 min on 4 vCPUs (AMD EPYC)."]}}